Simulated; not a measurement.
{"formula": "KCaP3O9", "space_group": "P-6c2", "property": "refractive index and optical absorption", "method": {"name": "r²SCAN by independent particles, moved to HSE06's gap, without excitons, local fields, phonons or spin–orbit coupling", "program": "dft", "known_error": "In our tests on 54 crystals with direct gaps over 1.2 eV, it missed the refractive index measured below the gap by 3% on average, while Abbe numbers were about a quarter too high, and absorption near the edge was often only half the measured."}, "notes": ["The onsets share the error of HSE06's gap. In our tests on 19 crystals other than halides to which it gave over 6 eV, HSE06 missed the measured gap, mostly an edge of absorption, by 0.65 eV on average, and was usually too narrow.", "The remaining notes are on the crystal's structure and ground state.", "The gap in r²SCAN is typically 20 to 30% too narrow, by our tests."], "structure": {"cell": {"a": 6.813, "c": 10.429}, "sites": [["K", "2a", 0, 0, 0], ["Ca", "2c", "1/3", "2/3", 0], ["P", "6k", 0.4352, 0.0641, 0.25], ["O", "6k", 0.4402, 0.3016, 0.25], ["O", "12l", 0.0541, 0.3845, 0.1275]], "relaxed_in": "r²SCAN", "starting_structure": "a measured one from the Crystallography Open Database"}, "values": {"refractive_index_at_long_wavelengths": 1.52, "electronic_permittivity": 2.32, "refractive_index_at_589_nm": 1.53, "refractive_index_at_589_nm_by_polarisation": {"across c": 1.52, "along c": 1.55}, "birefringence_at_long_wavelengths": 0.025, "birefringence_at_589_nm": 0.027, "abbe_number": 82, "onset_of_direct_absorption_at_1_per_μm_eV": 8.37, "onset_above_band_gap_eV": 1.33, "onset_of_direct_absorption_at_10_per_μm_eV": 9.03, "direct_absorption_at_589_nm_per_μm": 0, "efficiency_of_an_ideal_solar_cell_0.5_μm_thick_by_direct_absorption_percent": 0.0}, "ground_state": {"method": "r²SCAN", "program": "dft", "energy_above_hull_meV_per_atom": 1, "magnetic_order": "none"}, "notes_on_the_results": {"notes": ["Every transition is moved up by 1.18 eV, which makes the least direct gap 7.20 eV, as in HSE06. The band gap in HSE06 is 7.04 eV, and without phonons nothing is absorbed between the two.", "The transition across r²SCAN's least direct gap, at Γ, is weak: its Kane energy 2|p|²/m is 0.24 eV, as a mean over polarisations (0.00 across c and 0.73 along c). The first transition at that point whose mean Kane energy is 1 eV or more lies 1.36 eV higher.", "Direct absorption that is under 1 per μm, but can still matter in a thick piece, begins at the least direct gap of 7.20 eV.", "Some polarisation reaches 1 per μm at 7.44 eV, and at 8.54 eV all of them do, a spread of 1.10 eV. By axis, it is first reached at 8.54 eV across c and 7.44 eV along c.", "Up to 14 eV, the mean ε₂, smoothed, has peaks of 3.2 at 11.5 eV and 2.4 at 12.9 eV."]}, "run_times": {"this_property": ["HSE06 single point with band energies (28 atoms, 18 k-points, bands at 2 k-points): 27 s on 16 vCPUs (AMD EPYC).", "r²SCAN single point with independent-particle optics, 2 runs (28 atoms, 48 k-points): 31 s (1 k-point for the optics, 70 empty bands) and 17 min (104 empty bands) on 4 vCPUs (AMD EPYC).", "Together these used 75 vCPU-minutes."]}}